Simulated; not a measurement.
{"formula": "LaCoGa", "space_group": "Pnma", "property": "electric field gradients and quadrupole couplings", "method": {"name": "r²SCAN", "program": "dft", "known_error": "In our tests on 74 crystals, none a known magnet or with a U, 83 quadrupole couplings lay typically 10% from the measured ones, but small ones can be far off, and in four salts with nearly degenerate d orbitals Fe's Mössbauer splittings were mostly 1.6 to 3 times too large."}, "notes": ["The gradients are for atoms at rest. Vzz is the tensor's principal value of largest size. A coupling is the size of eQVzz/h, for the isotope's tabulated quadrupole moment Q (Stone, IAEA, INDC(NDS)-0833, 2021).", "The gradients are those of the magnetic state, whose order, uneven filling of the orbitals or slight distortion can give a site a gradient or an asymmetry that the structure's symmetry forbids. Where it makes a site's atoms differ, the largest is given. An NQR line leaves out the hyperfine field of that order, which would split it.", "The remaining notes are on the crystal's structure and ground state.", "r²SCAN puts the magnetic metals Cr, Fe and Co too low in energy beside many of their compounds, so one that has been made can seem unstable, most of all where that element is among its competing phases.", "A non-collinear magnetic order, of which none was calculated, may be lower.", "r²SCAN can give a metal moments that are too large, or that the real one lacks, and can choose the wrong order."], "caution": "Some of these results are doubtful; see the notes after them.", "values": {"sites": {"La": {"Vzz_1e21_V_per_m2": -8.94, "asymmetry": 0.86, "isotope": "139La", "quadrupole_coupling_size_MHz": 44.5, "highest_NQR_line_MHz": 8.78}, "Co": {"Vzz_1e21_V_per_m2": 2.39, "asymmetry": 0.13, "isotope": "59Co", "quadrupole_coupling_size_MHz": 24.3, "highest_NQR_line_MHz": 5.2}, "Ga": {"Vzz_1e21_V_per_m2": -4.22, "asymmetry": 0.59, "Vzz_axis": "at 25° to its shortest bond (to Co)", "isotope": "69Ga", "quadrupole_coupling_size_MHz": 17.5, "highest_NQR_line_MHz": 9.22}}}, "structure": {"cell": {"a": 7.674, "b": 4.635, "c": 6.771}, "sites": [["La", "4c", 0.0384, 0.25, 0.181], ["Co", "4c", 0.3615, 0.25, 0.9326], ["Ga", "4c", 0.1826, 0.25, 0.6178]], "relaxed_in": "r²SCAN", "starting_structure": "a calculated one from the Alexandria database"}, "ground_state": {"method": "r²SCAN", "program": "dft", "energy_above_hull_meV_per_atom": 89, "magnetic_order": "antiferromagnetic"}, "notes_on_the_results": {"notes": ["By Löwdin's projections, Ga's p orbital along the axis of Vzz holds 0.85 electrons, and the two across it 0.79 each on average. These counts move charge from anions to cations, so they compare only between sites with like neighbours, and to about 0.03 electron. In our tests an imbalance of under 0.2 electron followed the gradient poorly.", "At La and Co, a coarser mesh of k-points may change the gradient by up to a quarter, or by 0.04 × 10²¹ V/m² where it is small.", "Where the asymmetry is near 1, Vzz's sign and axis say little.", "The remaining notes are on the crystal's structure and ground state.", "Another structure of this formula, one built by analogy with a form of CeCoGa, in space group C2/m, lies 32 meV per atom below the crystal.", "In its magnetic order, a distortion shifts atoms by up to 0.01 Å, which is averaged out in the structure that is given."]}, "run_times": {"this_property": ["r²SCAN single point with electric field gradients, 2 runs (24 atoms, spin-polarised): 2.3 min (200 k-points) and 3.6 min (392 k-points) on 16 vCPUs (Intel Xeon).", "r²SCAN single point (24 atoms, 192 k-points, spin-polarised): 95 s on 16 vCPUs (AMD EPYC).", "Together these used 2.0 vCPU-hours."]}}